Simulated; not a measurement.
{"formula": "Zr9W4Ni", "space_group": "P6_3/mmc", "property": "relaxed structure and formation energy", "method": {"name": "r²SCAN", "program": "dft", "known_error": "On alloys and other crystals with few anions or none in our tests, it missed measured formation enthalpies by 0.05 eV per atom and volumes by 1.5% on average. Its competing phases and elements may have used any of our builds. Put on one zero, their energies agreed within 0.13 meV per atom in nine of ten, but about one magnetic run in fifty ended in another state."}, "notes": ["A learned potential took the relaxation's first steps, and DFT finished it. No distortion of lower symmetry was looked for, except any that an order of spins or orbitals brings, so the crystal may be unstable against one.", "The values with spin–orbit coupling rest on a further run, with no atom moved. All the others leave it out.", "The hull is built from a list of measured and predicted phases of these elements, in the same method. Most of those were relaxed by a learned potential and then loosely by DFT, which in a few left the potential's cell as it was.", "In our tests the cohesive energies of 22 transition metals missed by 0.4 eV per atom on average, and a compound carries its elements' errors in proportion.", "The states at the Fermi level are averaged over about 0.1 eV.", "A label such as Zr1 counts that element's sites, in the structure's order.", "The formation energy is relative to ω-Zr (lower in r²SCAN than its usual form), bcc W and ferromagnetic fcc Ni.", "Our list of phases has no other structure of this formula, so none was compared."], "values": {"formation_energy_eV_per_atom": -0.1, "energy_above_hull_meV_per_atom": 23, "cohesive_energy_eV_per_atom": 6.37, "band_gap_eV": 0.0, "states_at_fermi_level_per_eV_per_atom": 0.86, "unenhanced_sommerfeld_coefficient_mJ_per_K2_per_mol_of_atoms": 2.03, "density_g_per_cm3": 9.43, "volume_Å3_per_atom": 20.32, "magnetic_order": "none", "formation_energy_with_spin_orbit_eV_per_atom": -0.094, "band_gap_with_spin_orbit_eV": 0.0, "states_at_fermi_level_with_spin_orbit_per_eV_per_atom": 0.89, "dimensions_of_bonding": 3, "is_polar": false, "nearest_neighbours_Å": {"Zr–Ni": 2.61, "W–W": 2.7, "Zr–W": 2.95}, "neighbours": {"Zr1": "2 W at 2.95 Å, 1 Ni at 3.19 Å and 10 Zr (4 at 3.24, 2 at 3.27 and 4 at 3.28 Å)", "Zr2": "1 Ni at 2.61 Å, 4 W (1 at 2.95, 1 at 3.07 and 2 at 3.09 Å) and 9 Zr at 3.19 to 3.55 Å", "W1": "6 W at 2.70 Å and 6 Zr at 3.07 Å [icosahedron]", "W2": "4 W (2 at 2.70 and 2 at 2.90 Å) and 8 Zr (4 at 2.95 and 4 at 3.09 Å) [icosahedron]", "Ni": "9 Zr (6 at 2.61 and 3 at 3.19 Å)"}, "lowest_mixture_of_other_formulas": [{"formula": "ZrW2", "space_group": "Fd-3m", "share_of_atoms": 0.429, "formation_energy_eV_per_atom": -0.135, "structure_is_from": "the Materials Project"}, {"formula": "Zr", "share_of_atoms": 0.357}, {"formula": "Zr2Ni", "space_group": "I4/mcm", "share_of_atoms": 0.214, "formation_energy_eV_per_atom": -0.305, "structure_is_from": "the Materials Project"}], "energy_above_that_mixture_meV_per_atom": 23}, "structure": {"cell": {"a": 8.802, "c": 8.48}, "sites": [["Zr", "6h", 0.5428, 0.0856, 0.25], ["Zr", "12k", 0.199, 0.398, 0.0587], ["W", "2a", 0, 0, 0], ["W", "6h", 0.89, 0.78, 0.25], ["Ni", "2c", "1/3", "2/3", 0.25]], "relaxed_in": "r²SCAN", "before_relaxation": {"source": "a guess, made by putting other elements into another crystal's structure, and relaxing or resizing it with learned potentials", "space_group": "P6_3/mmc", "cell": {"a": 8.788, "c": 8.495}, "sites": [["Zr", "6h", 0.5428, 0.0856, 0.25], ["Zr", "12k", 0.1987, 0.3974, 0.0589], ["W", "2a", 0, 0, 0], ["W", "6h", 0.8901, 0.7802, 0.25], ["Ni", "2c", "1/3", "2/3", 0.25]]}}, "notes_on_the_results": {"notes": ["The relaxed crystal is itself among the listed phases, one built by analogy with a form of Zr₉Mo₄Ni.", "No lower state came from starting with parallel or opposed spins."]}, "run_times": {"relaxation_and_ground_state": ["The learned potential PET-OMat, first guess at the structure, which DFT may not use (28 atoms): 8 s on 4 vCPUs (AMD EPYC).", "r²SCAN single point, 3 runs (28 atoms): from 25 s (80 k-points, light settings) to 55 s (3×3×3 k-mesh, spin-polarised) on 4 vCPUs (Intel Xeon), summing to 1.9 min.", "r²SCAN single point, 19 runs: from 9 s to 2.5 min (both of those: 28 atoms, 80 k-points, spin-polarised, light settings) on 16 vCPUs, summing to 12 min.", "r²SCAN relaxation (28 atoms, 5×5×5 k-mesh, 5 steps): 24 s on 16 vCPUs (Intel Xeon).", "r²SCAN single point with band energies (28 atoms, 5×5×5 k-mesh, bands at 58 k-points): 15 s on 16 vCPUs (AMD EPYC).", "r²SCAN single point with density of states (28 atoms, 4×4×4 k-mesh, 8×8×8 k-mesh for the density of states): 22 s on 16 vCPUs (Intel Xeon).", "r²SCAN+SOC single point with density of states (28 atoms, 4×4×4 k-mesh, 8×8×8 k-mesh for the density of states): 1.8 min on 16 vCPUs (Intel Xeon).", "Together these used 4.2 vCPU-hours."]}}